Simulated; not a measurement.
{"material": "amorphous SiO₂/largely crystalline HfO₂ with an oxide layer of 50% Sc and 50% V", "family": "dipole layers between amorphous silica and largely crystalline hafnia", "design": {"dopant": "Sc", "codopant": "V", "share": 50}, "added_cations_1e14_per_cm2": {"Sc": 3.63, "V": 3.63}, "method": "Learned potentials made this structure. NEP89 quenched the two films, and PET-MAD relaxed them, and then, with every mass set to 25 u, melted the middle of the stack at 5000 K, held it at 3200 K for 4.5 ps, cooled it to 1400 K in 9 ps and then to 100 K, and relaxed it. r²SCAN at 500 eV (PAW, Γ point, dipole correction) then relaxed it for up to 12 steps, towards 0.12 eV/Å. Atoms tagged 0 stayed where the potentials put them, and those tagged 2 moved as one body. The undoped stacks' and crystalline oxides' values were calculated beforehand in the DFT code, with the same PAW files. A threshold shift is the vacuum step of a blank, which is the same stack with a layer of HfO₂, less this stack's.", "check_against_measurements": "This method missed its check: for six elements, differences between mean shifts were 0.32 V off, where 0.25 was allowed and predicting no change gives 0.44. That supports a large change's direction, and not its size. The other quantities are unchecked. Measured with Sc alone, in other stacks: −0.05 V for a whole film of its oxide, with fixed charge taken out (Adachi et al., ECS Transactions 11(4), 157, 2007). No measured shift was compared for V.", "limits": "There is no silicon channel, gate metal or fixed charge, and the layer was put at the interface by hand. The potentials have no explicit long-range electrostatics. PET-MAD's energies favour large dipoles more than r²SCAN's do, so it probably exaggerates differences between layers. The slab's free faces can set its gap. The melt's height is fixed by an assumed volume for each oxide, which the added thickness mostly repeats.", "note": "This is one small glass. Its step scatters from glass to glass by 0.6 to 1.2 V, depending on the layer, so only the mean of many is a prediction. A state's shares are as the DFT code divides it among the atoms, and another division would give other shares.", "zero_of_the_shifts": "The blank only adds HfO₂ to HfO₂, which should shift nothing, yet its vacuum step lies 0.26 ± 0.05 V from that of the stack with no layer, for an unknown cause. So the zero of these shifts is unsure by about that much, and those from the blank were mostly more negative than the measured ones. This layer's mean shift is negative from the blank and positive from the stack with no layer, so the calculation doesn't show which way it moves a threshold.", "threshold_shift_of_all_cells_V": {"mean": -0.174, "standard_error": 0.071, "cells": 126, "mean_from_the_stack_with_no_layer": 0.092}, "r2SCAN": {"vacuum_step_hafnia_less_silica_eV": -1.939, "slab_gap_eV": 2.258, "highest_filled_state_shares": {"O": 0.94, "Si": 0.01, "Hf": 0.03, "V": 0.01, "Sc": 0.01}, "lowest_empty_state_shares": {"O": 0.28, "Si": 0.0, "Hf": 0.01, "V": 0.7, "Sc": 0.01}, "threshold_shift_V": 0.034, "largest_force_left_eV_per_angstrom": 0.106, "dopants": {"Sc": {"effective_coordination_number": 4.51, "oxygen_bond_angstrom": 2.046, "share_of_its_oxygens_on_Si": 0.67, "share_of_its_oxygens_on_Hf": 0.27}, "V": {"effective_coordination_number": 3.79, "oxygen_bond_angstrom": 1.718, "share_of_its_oxygens_on_Si": 0.13, "share_of_its_oxygens_on_Hf": 0.6}}, "Si_O_Si_bridges": 42, "oxygens_on_one_Si": 12, "O_O_bonds": 0}, "structure_from_the_learned_potentials": {"cell_angstrom": [10.5, 10.5, 30.0], "elements": "O O O O O Si O Si O O O O Si O Si O Si O Si O O O O Si O Si Si Si O Si O O O Si O Si Si O Si Si O O Si O O Si O Si O O O O O O O Si Si O O O O Si O O O O O O Si O O Si O Hf O O O O Hf Hf O O Hf O O Hf O O Hf O Hf O O O O O Hf O Hf O O O O O O O Hf O O O Hf Hf Hf O O Hf O Hf Hf O O O Hf Hf Hf O O O O O O Hf Hf Hf O O Hf O O O O O O Hf V V O Sc Sc O V O O O O V O O O O O O O Sc O O O Sc", "tags": "000101110101011001100000000101101110000000101101110011000101111110111101122221211211221121212222121122221221211221121212221111222112111211111212111111111111111111111111", "positions_angstrom": [[1.98, 3.914, 8.248], [7.871, 2.614, 8.365], [5.545, 5.747, 6.869], [4.93, 7.506, 10.346], [4.013, 0.08, 6.289], [8.474, 0.918, 12.219], [2.563, 6.612, 10.955], [1.192, 6.062, 11.616], [9.98, 6.447, 5.488], [7.554, 10.032, 18.345], [4.756, 4.007, 8.637], [5.523, 1.946, 10.252], [0.583, 4.335, 8.977], [6.237, 9.757, 10.573], [3.608, 7.798, 11.2], [0.914, 9.46, 9.227], [7.845, 2.907, 6.75], [8.906, 1.965, 13.41], [2.179, 10.312, 9.795], [8.814, 4.104, 6.229], [8.344, 1.584, 5.915], [6.611, 7.559, 8.547], [1.002, 4.284, 5.834], [5.262, 9.753, 6.905], [1.362, 9.98, 6.713], [8.335, 0.04, 6.437], [10.143, 5.045, 6.328], [9.377, 1.49, 14.885], [5.351, 8.254, 6.282], [7.503, 6.226, 13.409], [10.124, 2.711, 15.65], [2.798, 0.661, 8.541], [8.406, 4.023, 10.658], [5.705, 0.659, 11.268], [8.122, 0.775, 15.716], [9.176, 7.733, 6.126], [5.084, 4.227, 7.068], [10.095, 8.07, 7.423], [2.203, 3.553, 6.659], [0.196, 9.522, 7.778], [6.27, 3.27, 6.5], [4.989, 9.603, 8.492], [2.722, 0.698, 12.377], [9.394, 0.018, 7.692], [8.759, 1.453, 10.696], [4.913, 3.485, 10.172], [2.123, 1.965, 6.354], [4.665, 7.201, 14.126], [6.853, 0.933, 12.361], [3.655, 3.593, 11.187], [6.756, 10.362, 6.777], [8.835, 9.25, 5.508], [3.997, 7.759, 12.772], [8.817, 6.318, 14.282], [10.26, 2.956, 9.15], [2.582, 0.539, 6.942], [6.294, 7.138, 6.999], [3.061, 9.178, 10.555], [7.734, 7.048, 6.318], [1.487, 5.045, 12.897], [5.932, 4.607, 10.735], [7.307, 4.869, 11.481], [7.702, 6.452, 11.755], [0.456, 7.255, 12.463], [1.922, 0.904, 10.959], [10.331, 5.324, 7.93], [10.219, 10.306, 17.295], [0.614, 5.153, 10.391], [8.769, 2.733, 9.727], [2.49, 2.034, 13.32], [3.7, 4.014, 6.251], [5.766, 8.602, 9.514], [5.427, 10.058, 20.479], [1.784, 7.354, 22.985], [5.281, 0.671, 24.512], [0.033, 0.985, 22.686], [5.28, 3.478, 24.45], [1.798, 2.489, 20.806], [8.784, 2.104, 22.98], [5.064, 6.362, 19.023], [1.723, 8.777, 17.492], [1.781, 0.672, 24.507], [3.562, 3.37, 20.339], [4.271, 5.515, 17.159], [5.285, 8.732, 24.458], [5.284, 7.356, 22.989], [5.19, 0.828, 17.129], [10.201, 2.282, 18.678], [3.534, 10.02, 24.084], [1.825, 8.03, 20.768], [0.035, 10.022, 24.082], [6.576, 4.99, 19.242], [3.533, 0.986, 22.692], [8.784, 5.919, 24.51], [5.279, 5.918, 24.512], [7.037, 8.764, 22.507], [0.243, 4.033, 17.186], [0.033, 6.238, 22.69], [8.928, 0.789, 19.21], [0.346, 10.474, 19.702], [1.782, 5.918, 24.506], [3.533, 6.239, 22.69], [1.78, 3.479, 24.445], [7.033, 6.239, 22.697], [0.884, 4.637, 19.07], [3.527, 3.508, 22.495], [0.031, 4.768, 24.074], [4.373, 2.881, 18.485], [0.033, 8.759, 22.504], [9.029, 5.019, 17.548], [0.016, 3.47, 20.317], [3.529, 4.768, 24.076], [5.282, 2.104, 22.983], [8.736, 2.154, 20.811], [2.084, 9.952, 13.147], [7.034, 10.022, 24.088], [5.222, 7.486, 20.812], [1.782, 2.103, 22.976], [6.958, 8.869, 20.311], [1.786, 8.73, 24.454], [8.782, 3.48, 24.448], [0.028, 3.51, 22.491], [3.7, 9.078, 20.323], [3.998, 9.34, 16.806], [10.446, 8.649, 20.398], [8.644, 9.943, 20.655], [7.031, 3.513, 22.497], [7.033, 0.989, 22.698], [8.785, 8.731, 24.462], [2.638, 0.247, 16.288], [1.723, 2.441, 17.209], [7.031, 4.769, 24.081], [7.137, 3.451, 20.377], [1.514, 0.674, 18.106], [8.79, 7.411, 20.814], [8.788, 0.672, 24.509], [8.493, 6.157, 19.012], [6.003, 9.237, 16.206], [3.789, 5.232, 20.019], [9.978, 7.739, 18.484], [8.837, 4.69, 20.413], [3.542, 8.762, 22.502], [4.324, 5.536, 14.282], [8.784, 7.358, 22.99], [0.133, 8.623, 16.989], [7.546, 9.789, 16.577], [0.987, 5.27, 15.912], [0.277, 9.277, 13.421], [0.242, 6.217, 14.401], [3.219, 3.489, 15.305], [5.672, 2.304, 17.614], [6.286, 7.145, 14.022], [3.972, 7.98, 15.356], [3.082, 0.057, 19.122], [0.153, 0.482, 14.692], [4.42, 4.532, 15.811], [5.766, 3.464, 16.21], [5.327, 2.605, 20.9], [9.245, 10.036, 12.469], [4.174, 8.173, 18.484], [0.364, 8.134, 15.3], [7.076, 4.632, 13.115], [8.559, 8.547, 16.31], [3.12, 3.945, 13.006], [6.909, 7.438, 18.808], [7.13, 2.199, 18.675], [4.32, 0.525, 12.106], [1.737, 1.736, 15.27]]}, "structure_after_r2SCAN": {"cell_angstrom": [10.5, 10.5, 30.0], "elements": "O O O O O Si O Si O O O O Si O Si O Si O Si O O O O Si O Si Si Si O Si O O O Si O Si Si O Si Si O O Si O O Si O Si O O O O O O O Si Si O O O O Si O O O O O O Si O O Si O Hf O O O O Hf Hf O O Hf O O Hf O O Hf O Hf O O O O O Hf O Hf O O O O O O O Hf O O O Hf Hf Hf O O Hf O Hf Hf O O O Hf Hf Hf O O O O O O Hf Hf Hf O O Hf O O O O O O Hf V V O Sc Sc O V O O O O V O O O O O O O Sc O O O Sc", "tags": "000101110101011001100000000101101110000000101101110011000101111110111101122221211211221121212222121122221221211221121212221111222112111211111212111111111111111111111111", "positions_angstrom": [[1.98, 3.914, 8.248], [7.871, 2.614, 8.365], [5.545, 5.747, 6.869], [4.994, 7.524, 10.346], [4.013, 0.08, 6.289], [8.564, 0.81, 12.127], [2.635, 6.56, 10.897], [1.26, 6.033, 11.556], [9.98, 6.447, 5.488], [7.712, 9.84, 18.134], [4.756, 4.007, 8.637], [5.645, 1.963, 10.236], [0.583, 4.335, 8.977], [6.35, 9.767, 10.508], [3.651, 7.768, 11.164], [0.914, 9.46, 9.227], [7.845, 2.907, 6.75], [9.07, 1.871, 13.275], [2.195, 10.284, 9.772], [8.814, 4.104, 6.229], [8.344, 1.584, 5.915], [6.611, 7.559, 8.547], [1.002, 4.284, 5.834], [5.262, 9.753, 6.905], [1.362, 9.98, 6.713], [8.335, 0.04, 6.437], [10.143, 5.045, 6.328], [9.513, 1.389, 14.757], [5.351, 8.254, 6.282], [7.616, 6.111, 13.41], [10.316, 2.59, 15.49], [2.798, 0.661, 8.541], [8.419, 3.843, 10.74], [5.81, 0.652, 11.215], [8.243, 0.71, 15.593], [9.176, 7.733, 6.126], [5.084, 4.227, 7.068], [10.095, 8.07, 7.423], [2.203, 3.553, 6.659], [0.196, 9.522, 7.778], [6.27, 3.27, 6.5], [4.989, 9.603, 8.492], [2.819, 0.649, 12.302], [9.394, 0.018, 7.692], [8.815, 1.297, 10.585], [4.985, 3.48, 10.15], [2.123, 1.965, 6.354], [4.768, 7.072, 14.026], [6.946, 0.886, 12.334], [3.724, 3.55, 11.154], [6.756, 10.362, 6.777], [8.835, 9.25, 5.508], [4.061, 7.702, 12.729], [8.923, 6.172, 14.296], [10.26, 2.956, 9.15], [2.582, 0.539, 6.942], [6.294, 7.138, 6.999], [3.066, 9.136, 10.528], [7.734, 7.048, 6.318], [1.549, 5.003, 12.82], [5.987, 4.615, 10.726], [7.36, 4.768, 11.505], [7.849, 6.319, 11.77], [0.533, 7.219, 12.402], [1.949, 0.871, 10.939], [10.331, 5.324, 7.93], [10.392, 10.182, 17.175], [0.61, 5.15, 10.375], [8.788, 2.645, 9.709], [2.591, 1.983, 13.234], [3.7, 4.014, 6.251], [5.805, 8.617, 9.494], [5.652, 9.814, 20.266], [2.025, 7.106, 22.728], [5.522, 0.422, 24.256], [0.274, 0.736, 22.429], [5.521, 3.23, 24.194], [2.048, 2.226, 20.538], [9.026, 1.855, 22.723], [5.305, 6.137, 18.788], [1.868, 8.598, 17.385], [2.022, 0.423, 24.251], [3.808, 3.138, 20.073], [4.579, 5.342, 16.921], [5.526, 8.483, 24.202], [5.526, 7.107, 22.732], [5.407, 0.649, 16.878], [10.456, 2.059, 18.465], [3.776, 9.771, 23.827], [2.059, 7.775, 20.529], [0.276, 9.773, 23.825], [6.825, 4.768, 19.012], [3.774, 0.737, 22.436], [9.025, 5.67, 24.253], [5.52, 5.669, 24.255], [7.279, 8.515, 22.25], [0.526, 3.876, 16.99], [0.274, 5.989, 22.434], [9.177, 0.544, 18.956], [0.606, 10.261, 19.551], [2.023, 5.669, 24.249], [3.774, 5.99, 22.433], [2.021, 3.23, 24.188], [7.274, 5.99, 22.44], [1.176, 4.418, 18.889], [3.768, 3.259, 22.238], [0.272, 4.519, 23.818], [4.665, 2.718, 18.22], [0.274, 8.51, 22.247], [9.296, 4.815, 17.352], [0.259, 3.239, 20.084], [3.77, 4.52, 23.82], [5.523, 1.855, 22.726], [8.966, 1.908, 20.566], [2.204, 9.916, 13.109], [7.276, 9.773, 23.832], [5.466, 7.25, 20.575], [2.023, 1.854, 22.72], [7.186, 8.645, 20.063], [2.028, 8.481, 24.197], [9.023, 3.231, 24.192], [0.269, 3.261, 22.235], [3.933, 8.839, 20.089], [4.189, 9.191, 16.67], [10.695, 8.415, 20.149], [8.89, 9.693, 20.392], [7.272, 3.264, 22.24], [7.275, 0.74, 22.442], [9.026, 8.482, 24.205], [2.78, 0.033, 16.139], [1.968, 2.267, 17.016], [7.273, 4.52, 23.824], [7.374, 3.207, 20.124], [1.735, 0.516, 17.963], [9.033, 7.168, 20.572], [9.029, 0.424, 24.253], [8.693, 5.918, 18.804], [6.152, 9.053, 15.978], [4.053, 4.998, 19.797], [10.135, 7.547, 18.244], [9.07, 4.439, 20.182], [3.783, 8.513, 22.246], [4.455, 5.4, 14.083], [9.026, 7.109, 22.733], [0.304, 8.487, 16.825], [7.673, 9.66, 16.366], [1.237, 5.151, 15.744], [0.382, 9.183, 13.312], [0.365, 6.096, 14.305], [3.468, 3.339, 15.184], [5.946, 2.125, 17.328], [6.392, 7.049, 13.97], [4.07, 7.783, 15.289], [3.353, -0.169, 18.872], [0.244, 0.33, 14.598], [4.71, 4.354, 15.582], [6.069, 3.284, 15.937], [5.561, 2.362, 20.644], [9.304, 9.916, 12.4], [4.385, 7.937, 18.276], [0.566, 8.004, 15.159], [7.118, 4.534, 13.135], [8.745, 8.482, 16.055], [3.182, 3.904, 12.951], [7.131, 7.223, 18.556], [7.38, 1.997, 18.408], [4.408, 0.484, 12.01], [1.892, 1.506, 15.112]]}, "run_times": ["melt and quench of 2 cells with the learned potential PET-MAD, 64 runs (168 atoms): 1,994 to 5,073 s each on 4 vCPUs (AMD EPYC, Intel Xeon).", "r²SCAN relaxation, 128 runs (168 atoms): 128 to 999 s each on 16 vCPUs (AMD EPYC, Intel Xeon).", "HSE06 single point, 4 runs (168 atoms): 721 to 1,553 s each on 16 vCPUs (AMD EPYC, Intel Xeon)."]}